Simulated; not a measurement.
{"formula": "SmTe", "space_group": "Fm-3m", "property": "relaxed structure and ground state", "method": {"name": "r²SCAN0", "program": "dft", "in_general": "The crystal is relaxed with density functional theory in a plane-wave PAW code, using r²SCAN0, a hybrid of r²SCAN with a quarter of exact exchange, with spin. DFT starts from a learned potential's guess (PET-MAD or PET-OMat) where that lies near the starting structure, and from the starting structure too where the guess goes far. A few collinear magnetic orders are tried wherever a moment survives, and the relaxation keeps the starting symmetry unless such an order lowers it. All this is at 0 K, for perfectly ordered crystals, without zero-point energy, spin–orbit coupling, a Hubbard U or long-range dispersion forces. Here r²SCAN relaxes each crystal first and searches its magnetic orders. r²SCAN0 then relaxes it again on a coarser k-mesh, and its energy is corrected to the usual mesh by the change that r²SCAN shows between the two. In HSE06, where we tested it, that leaves an error of about 2 meV per atom in an insulator, and up to 20 in a metal. Where both functionals give a crystal no moments and a gap of over 0.15 eV, and r²SCAN shows that the coarser mesh displaces its structure, that is corrected in the same way.", "caveats": ["The formation energy may be measured from another state of elemental Sm than the real one, which is trivalent (Temmerman et al., arXiv:cond-mat/0610263). With 4f in the valence, our tests mostly made that metal partly or wholly divalent.", "Sm's 4f electrons are in the valence, without spin–orbit coupling or multiplets, so its moment is a spin moment alone. The real Sm²⁺ ion has no moment in its ground state, since its orbital moment cancels its spin. So the magnetic order here isn't real, though in our tests with r²SCAN+U it moved the gap by 0.5 eV.", "Spin–orbit coupling, which is left out, may narrow this gap. In our tests on 257 tellurides, pooled over methods from PBE and r²SCAN to hybrids and G₀W₀, it took 0.2 eV off the gap in the median, and up to 0.6.", "Its ground states have the 4f electrons of Sm in the valence, without multiplets, so a moment is a spin moment alone. The real Sm²⁺ ion has no moment in its ground state, since its orbital moment cancels its spin. So the magnetic order here isn't real, though in our tests with r²SCAN+U it moved the gap by 0.5 eV."]}, "notes": ["Sm's 4f electrons are in the valence, without spin–orbit coupling or multiplets, so its moment is a spin moment alone. The real Sm²⁺ ion has no moment in its ground state, since its orbital moment cancels its spin. So the magnetic order here isn't real, though in our tests with r²SCAN+U it moved the gap by 0.5 eV.", "The formation energy may be measured from another state of elemental Sm than the real one, which is trivalent (Temmerman et al., arXiv:cond-mat/0610263). With 4f in the valence, our tests mostly made that metal partly or wholly divalent."], "caution": "Some of these results are doubtful; see the notes after them.", "values": {"volume_Å3_per_atom": 36.83, "density_g_per_cm3": 6.27, "formation_energy_eV_per_atom": -2.158, "band_gap_eV": 1.29, "least_direct_gap_eV": 1.73, "magnetic_order": "ferromagnetic", "net_spin_moment_μB_per_formula_unit": 6.0, "largest_atomic_spin_moment_μB": 5.95}, "structure": {"cell": {"a": 6.654}, "sites": [["Sm", "4a", 0, 0, 0], ["Te", "4b", 0.5, 0.5, 0.5]], "relaxed_in": "r²SCAN0", "starting_structure": "a measured one from the Crystallography Open Database", "before_relaxation": {"space_group": "Fm-3m", "cell": {"a": 6.58}, "sites": [["Sm", "4a", 0, 0, 0], ["Te", "4b", 0.5, 0.5, 0.5]]}}, "measured": ["Measured at an unlisted temperature: a = 6.580 Å (Miller et al., Proceedings of the Conference of Rare Earth Research, 2nd, Colorado, page 233, 1962; COD 1541234). The relaxed volume is 3.4% larger."], "notes_on_the_results": {"notes": ["Relaxed SmTe: space group Fm-3m, 2 atoms in the primitive cell, 36.83 Å³ per atom, 6.27 g/cm³", "Neighbours: Sm has 6 Te at 3.33 Å [SmTe₆ octahedron]. Te has 6 Sm at 3.33 Å.", "DFT ends in this structure both from the starting structure and from a learned potential's guess.", "Formation energy: −2.158 eV per atom, from rhombohedral Sm (space group R-3m, ferromagnetic in the lowest state that our search found in r²SCAN0) and trigonal Te (space group P3_121).", "Magnetism: undecided, since the states that were compared may fill their orbitals differently. The results here are for the one that ends lowest, which is ferromagnetic, with a net moment of 6.00 μB per formula unit (μ₀M = 0.949 T). That doubt is from r²SCAN's search. The pairs that Te bridges at over 140° are Sm–Te–Sm at 6.65 Å (180°). The moments within atomic spheres, whose radii are about 0.4 of each atom's shortest bond and so grow with it, are Sm 5.95, Te −0.06 μB. r²SCAN searched the magnetic orders from 13 collinear starts, and its best with opposed spins was then relaxed in r²SCAN0 too. In r²SCAN0 that lies 38 meV per Sm above parallel spins. r²SCAN ranked the orders without a gap, which changes the couplings, so an order that wasn't tried in r²SCAN0 may lie lower.", "r²SCAN0 began from r²SCAN's result, and ran on a coarser k-mesh. r²SCAN makes this crystal a metal, unlike r²SCAN0, so it can't correct the energy for that mesh, which may leave it off by a few meV per atom.", "r²SCAN had relaxed the crystal to 34.84 Å³ per atom.", "Band gap (r²SCAN0): 1.29 eV, indirect, from Γ to X. Both edges belong to the majority spin. The least direct gap within one spin is 1.73 eV, at X. Spin–orbit coupling, which is left out, may narrow this gap. In our tests on 257 tellurides, pooled over methods from PBE and r²SCAN to hybrids and G₀W₀, it took 0.2 eV off the gap in the median, and up to 0.6. On this structure r²SCAN has no gap."], "on_the_method": {"caveats": ["Its ground state's energy between orders doesn't measure the spins' coupling, since the opposed order's relaxation ended above its start."]}}, "run_times": {"this_calculation": ["The learned potential PET-OMat, first guess at the structure, which DFT may not use (2 atoms): 9 s on 4 vCPUs (AMD EPYC).", "r²SCAN single point, 21 runs (spin-polarised): from 3 s (2 atoms, 6×6×6 k-mesh) to 86 s (8 atoms, 256 k-points, light settings) on 4 vCPUs, summing to 5.6 min.", "r²SCAN single point (4 atoms, 1,400 k-points, spin-polarised): 39 s on 16 vCPUs (Intel Xeon).", "r²SCAN relaxation, 4 runs (2 atoms, spin-polarised): from 10 s (8×8×8 k-mesh, 3 steps) to 51 s (3,456 k-points, 4 steps) on 4 vCPUs (AMD EPYC), summing to 1.9 min.", "r²SCAN relaxation, 2 runs (4 atoms, spin-polarised, 4 steps): 66 s (1,400 k-points) and 75 s (1,728 k-points) on 16 vCPUs.", "r²SCAN+U single point, 11 runs (spin-polarised): from 2 s (2 atoms, 5×5×5 k-mesh) to 42 s (8 atoms, 256 k-points, light settings) on 4 vCPUs (AMD EPYC), summing to 2.2 min.", "r²SCAN+U single point (4 atoms, 1,728 k-points, spin-polarised): 15 s on 16 vCPUs (AMD EPYC).", "r²SCAN+U search for the lowest filling of the orbitals, 2 runs (2 atoms, 4×4×4 k-mesh, spin-polarised, light settings): 2 to 5 s each on 4 vCPUs (AMD EPYC).", "r²SCAN0 single point, 5 runs (spin-polarised): from 28 s (2 atoms, 6×6×6 k-mesh) to 2.3 h (4 atoms, 432 k-points) on 16 vCPUs, summing to 2.6 h.", "PBEsol+U single point, 4 runs (spin-polarised): from 1 s (2 atoms, 4×4×4 k-mesh) to 4 s (4 atoms, 32 k-points) on 4 vCPUs (AMD EPYC), summing to 9 s.", "PBEsol+U search for the lowest filling of the orbitals, 2 runs (spin-polarised, light settings): 3 s (2 atoms, 4×4×4 k-mesh) and 23 s (4 atoms, 32 k-points) on 4 vCPUs (AMD EPYC).", "r²SCAN0 relaxation, 2 runs (spin-polarised, 4 steps): 6.0 min (2 atoms, 864 k-points) and 13 min (4 atoms, 432 k-points) on 16 vCPUs.", "r²SCAN single point with band energies, 2 runs (2 atoms, 14×14×14 k-mesh, spin-polarised): 29 s (bands at 108 k-points) and 36 s (bands at 5 k-points) on 4 vCPUs (Intel Xeon).", "r²SCAN0 single point with band energies (2 atoms, 6×6×6 k-mesh, bands at 2 k-points, spin-polarised): 26 s on 16 vCPUs (Intel Xeon).", "Together these used 48 vCPU-hours."]}}